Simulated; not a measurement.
{"property": "adsorption energy", "adsorbate": "Si2Cl6", "adsorbate_name": "hexachlorodisilane", "adsorbate_formula": "Cl6Si2", "surface": "θ-TaN(0001), with a full layer of NH in the places of the next N", "series": ["Adsorption of Si2Cl6 on NHx-ended nitrides, changing the nitride"], "definition": "The energy of the slab with one adsorbate, less those of the relaxed clean slab and the free adsorbate, so that a negative one means binding. It has no zero-point, thermal or spin–orbit term.", "method": "Plane-wave PAW DFT, with a dipole correction and Gaussian smearing of 0.2 eV, extrapolated to none. r²SCAN+rVV10 relaxed the slabs at a cutoff of 570 eV with a shifted 2×2 mesh, and their energies are single points with a shifted 3×3 mesh. rev-vdW-DF2 and vdW-DF2 each relaxed the lowest structure and its references again, with no search of its own (so a looser form may be lower in it) and with the slab scaled to its own lattice, at 510 eV (570 for vdW-DF2). The free adsorbate is in a box, at Γ with 0.01 eV of smearing. The DFT code's cutoffs are the middle of a smooth edge, and its single points have its search for lower electronic states. The slab's runs have no spin.", "slab": "The slab was cut from the bulk crystal, with 7 atomic layers, and Ta outermost on both sides. The lowest 3 are held at the bulk's places. Its cell has 48 Ta, 48 N and 12 H, and one adsorbate on one side, which is 1.12 per nm².", "search": "The learned potential PET-MAD with D3 and another learned potential proposed poses from 240 starts and 48 further moves. DFT took a few steps in 10 trials, and went on to relax 5. The search was for the whole molecule, and didn't look for its reactions, whose products may lie much lower. Starts were put in contact, so a barrier may lie between the gas and a structure here.", "known_errors": "This sort of face wasn't checked against measurements. On others r²SCAN+rVV10 mostly bound small adsorbates too strongly, with mean errors of 23% for atoms, radicals and CO on bare metals, 31% for other molecules there and 41% on bare conducting compounds. Against the RPA on its own structures, on Cu, Ru, Mo and TiN, r²SCAN+rVV10 bound molecules more strongly by 0.42 eV on average (44%, in 38 cases), and atoms and radicals by 0.45 eV (12%, in 17). rev-vdW-DF2 did so by 21% and 13%. In 70 random cases, two searches that were at least as thorough as this one differed by over 0.05 eV in five (by up to 1.2 eV, or about 50%), and in a sixth only one of them found a minimum with the molecule whole. So a lower structure is missed in a few per cent or more. In 25 cases, 1.3 to 2 times the area moved the energy by 0.02 eV on average (1%), and 0.19 at most. On ten metallic faces two more held layers moved CO's and O's energies by 0.06 eV on average (2%), and by 0.13 at most.", "notes": ["θ-TaN has the structure of WC, and isn't the usual hexagonal phase, ε. Barrier films are mostly cubic or amorphous. The full, ordered layer is an idealised ending."], "adsorption_energy_eV": {"r²SCAN+rVV10": -0.55, "rev-vdW-DF2": -0.47, "vdW-DF2": -0.52}, "agreement": "The 3 functionals agree on the sign. They span 0.08 eV, or 15% of r²SCAN+rVV10's value.", "log10_of_the_desorption_rate_per_s": {"about": "Only an estimate, which takes the binding energy for the barrier. Its prefactor of 1e16 per second is assumed, and could be off by two or three powers of ten. Each 0.1 eV of error in the energy is about another, and r²SCAN+rVV10 mostly binds too strongly, so the true rate is probably higher, and may lie outside the range. A reaction may come first.", "150 °C": {"r²SCAN+rVV10": 9, "range_over_the_functionals": [9, 10]}, "300 °C": {"r²SCAN+rVV10": 11, "range_over_the_functionals": [11, 12]}}, "in_r²SCAN+rVV10": {"geometry": {"about": "A bond here is a distance within 0.4 Å of the sum of two covalent radii, or 0.3 Å with H.", "binding": "No atom of it is within bonding distance of the surface, and it has no ordinary hydrogen bond.", "pair_that_comes_nearest_to_a_bond_ang": {"adsorbate Cl to surface H": 2.71}, "height_of_its_lowest_Cl_over_the_outermost_N_ang": 3.3, "its_most_changed_bonds_free_and_adsorbed_ang": {"Si–Si": [[2.327, 2.355]], "Si–Cl": [[2.033, 2.036], [2.034, 2.036], [2.034, 2.035], [2.034, 2.035]]}, "largest_move_in_the_slab_but_for_H_ang": {"N": 0.01}, "shortest_distance_to_its_periodic_images_ang": 5.57}, "parts_of_the_energy_eV": {"straining_the_slab": 0.0, "straining_the_adsorbate": 0.07, "between_its_periodic_images_without_the_slab": -0.02, "joining_the_two_in_those_shapes": -0.6}, "rVV10's_term_within_the_whole_eV": -0.51, "bader_charges_e": {"net_on_the_adsorbate's_atoms": -0.02}, "dipole_of_the_free_adsorbate_debye": 0.0, "work_function_clean_and_covered_eV": [2.97, 3.01], "other_relaxed_structures": [{"binding": "No atom of it is within bonding distance of the surface, and it has no ordinary hydrogen bond.", "energy_from_the_same_zero_eV": -0.52}, {"binding": "1 of its Si is bonded to 1 N of the surface. It accepts 8 hydrogen bonds. Within the slab 1 Ta–H bond formed.", "closest_bonds": ["adsorbate Si (which had bonds to 3 Cl and 1 Si) to surface N (which had bonds to 1 H and 3 Ta), 1.82 Å"], "energy_from_the_same_zero_eV": -0.11}], "structure": {"about": "In Å, from the slab's nearest atom, with z along the outward normal.", "cell_ang": [[10.15, 0.0, 0.0], [-5.075, 8.79, 0.0], [0.0, 0.0, 32.0]], "adsorbate": ["Si 1.84 2.64 3.26", "Cl -1.08 4.52 2.31", "Si 0.70 4.71 3.27", "Cl 0.37 5.30 5.19", "Cl 1.82 6.12 2.32", "Cl 0.71 1.24 2.31", "Cl 3.62 2.84 2.29", "Cl 2.18 2.04 5.17"], "nearest_atoms_of_the_slab": ["H 0.00 0.00 0.00", "H 2.55 7.37 0.00", "H 5.11 2.95 0.00", "H -2.55 4.42 0.00", "H 2.55 1.47 0.00", "H 0.00 5.89 0.00", "H -0.02 2.95 0.01", "H 2.56 4.43 0.01", "N 0.00 0.01 -1.01", "N 5.08 2.95 -1.01", "N 2.54 7.34 -1.01", "N -2.54 4.41 -1.01", "N 2.54 1.48 -1.01", "N 0.00 5.88 -1.01", "N 0.00 2.95 -1.01", "N 2.54 4.41 -1.01"]}}, "as_the_other_functionals_relaxed_it": {"rev-vdW-DF2": {"lattice_longer_by_percent": 0.3, "distance_from_its_Cl_to_H_ang": 2.74}, "vdW-DF2": {"lattice_longer_by_percent": 2.7, "distance_from_its_Cl_to_H_ang": 2.77}}, "orbital_levels_from_the_vacuum_eV": {"about": "An empty level within 1.2 eV of the vacuum is left out.", "r²SCAN+rVV10": {"free_adsorbate": {"highest_filled": -7.79, "lowest_empty": -1.72}}}, "runs_below": "They are those on the slab with its adsorbate, and any that ran out of memory. The references' had like inputs, and are left out with their warnings. The first steps were stopped after six on purpose, which the DFT code can call a failure.", "run_times": ["relaxations with a learned potential, and not DFT (116 atoms): 48 s on one shared H100.", "search for poses with the learned potential PET-MAD-S 1.6.0 and D3 (116 atoms): 1,154 s on 16 vCPUs (AMD EPYC).", "r²SCAN+rVV10 first steps from several poses in the DFT code, 3 runs (116 atoms): 661 to 1,531 s each on 8 vCPUs (AMD EPYC).", "r²SCAN+rVV10 relaxation, 5 runs (116 atoms): 138 to 1,486 s each on 8 vCPUs (AMD EPYC, Intel Xeon).", "run in the DFT code that needed more memory, 2 runs: 1,282 to 1,659 s each on 8 vCPUs (AMD EPYC, Intel Xeon).", "r²SCAN+rVV10 single point (116 atoms): 823 s on 16 vCPUs (Intel Xeon).", "r²SCAN+rVV10 single point, 3 runs (116 atoms): 1,199 to 2,053 s each on 8 vCPUs (AMD EPYC, Intel Xeon).", "rev-vdW-DF2 relaxation (116 atoms): 651 s on 8 vCPUs (Intel Xeon).", "rev-vdW-DF2 single point (116 atoms): 602 s on 8 vCPUs (Intel Xeon).", "vdW-DF2 relaxation (116 atoms): 2,291 s on 8 vCPUs (Intel Xeon).", "vdW-DF2 single point (116 atoms): 308 s on 8 vCPUs (AMD EPYC)."]}